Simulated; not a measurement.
{"formula": "Gd3GaO6", "space_group": "Cmc2_1", "property": "electric field gradients and quadrupole couplings", "method": {"name": "r²SCAN", "program": "dft", "known_error": "In our tests on 74 crystals, none a known magnet or with a U, 83 quadrupole couplings lay typically 10% from the measured ones, but small ones can be far off, and in four salts with nearly degenerate d orbitals Fe's Mössbauer splittings were mostly 1.6 to 3 times too large."}, "notes": ["The gradients are for atoms at rest. Vzz is the tensor's principal value of largest size. A coupling is the size of eQVzz/h, for the isotope's tabulated quadrupole moment Q (Stone, IAEA, INDC(NDS)-0833, 2021). A site's number counts its element's sites in the structure's order.", "Spin–orbit coupling is left out, which can move the gradients at and beside Gd. In our tests it moved some heavy elements' by next to nothing, and Bi's in Bi₂Se₃ by over half.", "The gradient at Gd1 and Gd2 is less sure than the known error says: in our tests on three metals, Gd's was 0.4 to 1.6 times the measured one.", "The gradients are those of the magnetic state, whose order, uneven filling of the orbitals or slight distortion can give a site a gradient or an asymmetry that the structure's symmetry forbids. Where it makes a site's atoms differ, the largest is given. An NQR line leaves out the hyperfine field of that order, which would split it.", "The remaining notes are on the crystal's structure and ground state.", "The gap in r²SCAN is typically 20 to 30% too narrow, by our tests.", "r²SCAN can choose the wrong magnetic order, or give one to a crystal that really has none."], "caution": "The crystal's structure or ground state is in some doubt; see the notes after the results.", "structure": {"cell": {"a": 8.984, "b": 11.264, "c": 5.477}, "sites": [["Gd", "4a", 0, 0.1032, 0], ["Gd", "8b", 0.193, 0.3944, 0.0452], ["Ga", "4a", 0, 0.3074, 0.5777], ["O", "4a", 0, 0.2846, 0.2456], ["O", "4a", 0, 0.4594, 0.7142], ["O", "8b", 0.1563, 0.2375, 0.7508], ["O", "8b", 0.16, 0.0152, 0.2741]], "relaxed_in": "r²SCAN", "starting_structure": "a measured one from the Crystallography Open Database"}, "values": {"sites": {"Gd1": {"Vzz_1e21_V_per_m2": -4.38, "asymmetry": 0.12, "isotope": "155Gd", "quadrupole_coupling_size_MHz": 134, "highest_NQR_line_MHz": 67.3}, "Gd2": {"Vzz_1e21_V_per_m2": -15.3, "asymmetry": 0.7, "isotope": "155Gd", "quadrupole_coupling_size_MHz": 468, "highest_NQR_line_MHz": 253}, "Ga": {"Vzz_1e21_V_per_m2": -4.36, "asymmetry": 0.39, "Vzz_axis": "towards a neighbouring O", "isotope": "69Ga", "quadrupole_coupling_size_MHz": 18.0, "highest_NQR_line_MHz": 9.23}, "O1": {"Vzz_1e21_V_per_m2": 7.66, "asymmetry": 0.06, "isotope": "17O", "quadrupole_coupling_size_MHz": 4.74, "highest_NQR_line_MHz": 1.42}, "O2": {"Vzz_1e21_V_per_m2": 4.3, "asymmetry": 0.18, "isotope": "17O", "quadrupole_coupling_size_MHz": 2.66, "highest_NQR_line_MHz": 0.794}, "O3": {"Vzz_1e21_V_per_m2": 5.13, "asymmetry": 0.17, "isotope": "17O", "quadrupole_coupling_size_MHz": 3.18, "highest_NQR_line_MHz": 0.947}, "O4": {"Vzz_1e21_V_per_m2": -1.19, "asymmetry": 0.47, "isotope": "17O", "quadrupole_coupling_size_MHz": 0.739, "highest_NQR_line_MHz": 0.213}}}, "ground_state": {"method": "r²SCAN", "program": "dft", "energy_above_hull_meV_per_atom": 0, "magnetic_order": "antiferromagnetic", "kind_of_order_is_decided_in_this_method": false}, "notes_on_the_results": {"notes": ["By Löwdin's projections, Ga's p orbital along the axis of Vzz holds 0.48 electrons, and the two across it 0.44 each on average. These counts move charge from anions to cations, so they compare only between sites with like neighbours, and to about 0.03 electron. So small an imbalance says little about the gradient.", "The remaining notes are on the crystal's structure and ground state.", "The magnetic order is undecided, since the lowest states are too close to rank with confidence."]}, "run_times": {"this_property": ["r²SCAN single point with electric field gradients (20 atoms, 175 k-points, spin-polarised): 75 s on 16 vCPUs (Intel Xeon).", "r²SCAN single point (20 atoms, 175 k-points, spin-polarised): 65 s on 16 vCPUs (AMD EPYC).", "Together these used 37 vCPU-minutes."]}}